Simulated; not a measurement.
{"fragment": "I", "formula": "I", "face": "β-Mo₂N(001)", "about": "Part of a network of reactions for the thermal atomic layer deposition of Mo2N on itself. The slab was cut from the crystal at rev-vdW-DF2's lattice (a = 4.244, c = 7.987 Å), and is 10.3 Å thick, with its lowest 67% of atoms held and Mo and N outermost. In rev-vdW-DF2 it had the lowest surface energy of 12 endings with the film's own formula, of 8 low-index faces that aren't polar, each in its smallest cell. In rev-vdW-DF2's tests of this slab with Cl, CO and an adatom, a finer k-mesh than the energies' moved an energy of adsorption by up to 0.03 eV (1.3%), a wider cell (where the site was the same) by 0.01 eV (0.4%), and more held layers by 0.01 eV (0.6%), where the percentages are of those energies' mean size. In rev-vdW-DF2 3.5% of the bulk crystal's phonon modes are imaginary, down to 125i cm⁻¹, so it may distort, though this slab didn't. By that functional's static energies this ending would take up more N wherever the film is stable, so a lone fragment here binds to a face that would probably be partly covered. Vibrations are taken on a rigid slab, so by the reduced mass the stretch of a bond to one of its N, other than H's, can be a quarter or more too low. The film is taken to be this form of the crystal, though it may grow in another, or be amorphous.", "method": "Plane-wave PAW DFT. rev-vdW-DF2 made the structures and vibrations, from starts that learned potentials proposed, and r²SCAN+rVV10, optB88-vdW and RPBE are single points on those structures. optB88-vdW is close kin to rev-vdW-DF2, so their agreement shows little, and RPBE has no dispersion, so it binds large fragments too weakly. A star marks what is adsorbed. Each fragment is alone in its cell on a clean face, where a film that grows is crowded and rough. Energies are electronic, with no zero-point energy unless they say so. The slab is Mo72N36, with its lowest 72 atoms held, in a cell of 1.08 nm² by 25 Å, with a dipole correction. Its k-mesh is 2×2 shifted for structures and 3×3 shifted for energies, which are extrapolated from a Gaussian smearing of 0.2 eV. Each energy had a search for lower electronic states. rev-vdW-DF2's also tested for a magnet, and the other methods have spin only where it found one. Free molecules and solids were relaxed in rev-vdW-DF2 too, in cells and meshes of their own, and each method has one cutoff for them and the slab. Atoms count as bonded within 1.22 times the sum of their covalent radii plus 0.1 Å, and hollows of different stacking aren't told apart. Wavenumbers are with the slab held still, so by the reduced mass the stretch of a bond to one of its atoms is too low, by up to about half where that atom is much the lighter.", "search": "The learned potential PET-MAD relaxed 32 starts, which were made by docking it at random sites. Another learned potential relaxed 48 more starts. DFT relaxed 3 of the proposed structures.", "known_errors": ["Against 9 binding energies of H, O and small molecules on Ru, Rh and Ir, derived from measurements, the mean absolute error was 0.33 eV (29% of the mean size) in rev-vdW-DF2, 0.49 (43%) in r²SCAN+rVV10, 0.33 (29%) in optB88-vdW and 0.29 (25%) in RPBE. In rev-vdW-DF2, all of them were too strong. RPBE's error is mostly that of NH₃ and two alkanes, which it binds too weakly or not at all. In rev-vdW-DF2, 7 differences between them of over 0.2 eV (0.61 on average) were 25% off, and 100% had the right sign. So rev-vdW-DF2 missed our pass mark (0.2 eV and 25%, with differences under 50% off and 85% right in sign). Trends between faces are barely tested. No measured case had a halogen, a precursor or a large ligand, or was on Mo or a compound.", "A random 75 early fragments were searched again, about three times as hard and from another seed. In rev-vdW-DF2 that found a state over 0.1 eV lower (3% of a mean formation energy) in 6 of them, by at most 0.8 eV. The larger ones among them had had about 50 to 65 starts on PET-MAD, where later ones have 112."], "adsorption_energy_eV": {"reaction": "I(g) → I*", "unpaired_electrons_in_the_gas": 1, "rev-vdW-DF2": -3.82, "r²SCAN+rVV10": -3.97, "optB88-vdW": -3.78, "RPBE": -3.06, "range": "0.91 eV, 25% of their mean size (0.19 eV without RPBE)", "signs": "agree"}, "formation_energy_eV": {"reaction": "HI(g) → I* + 0.5 H2(g)", "rev-vdW-DF2": -2.7, "r²SCAN+rVV10": -2.88, "optB88-vdW": -2.71, "RPBE": -2.02, "range": "0.86 eV, 33% of their mean size (0.18 eV without RPBE)", "signs": "agree"}, "desorption": {"about": "Whole, by detailed balance with an ideal gas, assuming that every collision sticks with no barrier, on 15 sites a nm². It may react sooner. The adsorbate's atoms vibrate harmonically on a rigid slab, with imaginary modes and those under 50 cm⁻¹ raised to that, which understates the entropy of what is loosely bound.", "°C": [200, 300, 400], "rev-vdW-DF2_zero_point_change_on_adsorbing_eV": 0.01, "free_energy_of_adsorption_at_10_Pa_eV": {"rev-vdW-DF2": [-2.84, -2.64, -2.43], "r²SCAN+rVV10": [-2.99, -2.78, -2.58], "optB88-vdW": [-2.8, -2.6, -2.39], "RPBE": [-2.08, -1.87, -1.67]}, "log10_rate_constant_per_s": {"rev-vdW-DF2": [-26.4, -19.4, -14.4], "r²SCAN+rVV10": [-28.0, -20.7, -15.5], "optB88-vdW": [-26.0, -19.0, -14.1], "RPBE": [-18.2, -12.6, -8.7], "range": [9.8, 8.1, 6.8], "range_without_RPBE": [2.0, 1.7, 1.4]}}, "in_rev-vdW-DF2": {"bonded": "I to 4 Mo", "bonds_to_the_slab_Å": {"I1–Mo(s)": [2.98, 2.98, 3.05, 3.05]}, "bader_charge_e": -0.41, "work_function_eV": {"clean": 4.15, "with_it": 4.17}, "d_band_centre_of_the_bonded_atoms_when_clean_eV": -0.3, "largest_move_of_a_slab_atom_Å": 0.06, "wavenumbers_cm-1": "43 58 102", "structure_Å": "I1 0.00 0.00 1.90; Mo(s) 1.47 1.47 -0.33; Mo(s) -1.48 -1.47 -0.33; Mo(s) -1.46 1.46 -0.25; Mo(s) 1.46 -1.46 -0.25"}, "run_times": ["a search for a fragment's poses with the learned potential PET-MAD (109 atoms): 96 s on 16 vCPUs (AMD EPYC).", "relaxations with a learned potential, and not DFT (109 atoms): 5 s on one shared H100.", "rev-vdW-DF2 relaxation of a slab, 4 runs (108 to 109 atoms): 56 to 212 s each on 16 vCPUs (AMD EPYC, Intel Xeon).", "rev-vdW-DF2 single point on a slab, with a search for lower electronic states, 3 runs (108 to 109 atoms): 35 to 834 s each on 16 vCPUs (AMD EPYC, Intel Xeon).", "r²SCAN+rVV10 single point on a slab, with a search for lower electronic states, 2 runs (108 to 109 atoms): 238 to 332 s each on 16 vCPUs (AMD EPYC, Intel Xeon).", "optB88-vdW single point on a slab, with a search for lower electronic states, 2 runs (108 to 109 atoms): 86 to 247 s each on 16 vCPUs (Intel Xeon).", "RPBE single point on a slab, with a search for lower electronic states, 2 runs (108 to 109 atoms): 105 to 180 s each on 16 vCPUs (Intel Xeon).", "rev-vdW-DF2 force constants of an adsorbate by finite differences in the DFT code (109 atoms): 140 s on 16 vCPUs (AMD EPYC)."]}